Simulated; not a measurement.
{"material": "amorphous Hf₃₉Zr₃₆La₂₅ oxynitride with 6% N", "nominal_atomic_percent": {"Hf": 13.83, "La": 8.86, "N": 3.87, "O": 60.67, "Zr": 12.76}, "how_its_cells_were_made": "The learned potential PET-MAD-S 1.6 cooled 6 melts of about 102 atoms (starting temperature 4300 to 4500 K) at 95 to 290 K/ps, with its pressure corrected to DFT's, to 45% of their starting temperature, and then to 300 K in a few ps. VASP, in r²SCAN+rVV10 without spin, then relaxed each glass's atoms and volume at 0 K. Springs kept the hot anions from pairing. So fast a quench leaves more disorder than a real glass has, and the composition may really crystallise or unmix.", "cell": "Number 1 of 6. One cell's values scatter about the glass's.", "atoms_in_the_cell": {"Hf": 14, "La": 8, "N": 4, "O": 60, "Zr": 13}, "structure": {"method": "A learned potential's quench, last relaxed in r²SCAN+rVV10 by our DFT code.", "cubic_cell_side_angstrom": 11.134, "positions_angstrom": {"Hf": [[2.93, 2.91, 2.85], [8.23, 4.52, 7.48], [6.35, 7.03, 9.67], [0.75, 9.67, 9.59], [6.17, 10.09, 5.17], [1.83, 0.27, 4.59], [8.13, 6.05, 1.26], [4.72, 2.0, 10.96], [0.94, 5.22, 1.35], [6.01, 9.97, 8.78], [7.38, 1.56, 7.03], [8.83, 4.48, 4.4], [6.78, 8.83, 1.52], [5.55, 2.83, 4.75]], "La": [[8.66, 0.34, 10.55], [0.95, 1.06, 0.69], [2.61, 6.78, 9.59], [2.57, 4.99, 5.59], [3.09, 1.51, 7.66], [9.13, 0.22, 3.45], [3.03, 8.05, 2.62], [3.09, 8.63, 6.26]], "N": [[4.1, 3.39, 1.24], [3.76, 0.61, 1.0], [6.88, 10.24, 3.05], [11.03, 0.31, 5.33]], "O": [[1.55, 4.43, 3.03], [2.64, 10.94, 6.34], [4.81, 5.65, 10.02], [8.84, 4.39, 2.3], [4.02, 2.99, 9.35], [10.24, 6.06, 0.74], [10.3, 9.28, 2.99], [0.77, 7.22, 2.41], [5.81, 1.03, 5.87], [0.73, 5.34, 9.63], [5.23, 9.73, 6.97], [4.69, 0.25, 9.49], [7.68, 5.79, 5.72], [2.13, 8.94, 0.25], [0.93, 3.45, 0.35], [4.39, 9.97, 4.16], [6.87, 9.76, 10.8], [2.68, 6.04, 0.77], [11.05, 7.91, 10.18], [6.87, 3.11, 8.27], [7.27, 8.35, 8.29], [9.43, 1.57, 7.15], [4.69, 6.42, 2.64], [1.41, 7.02, 5.41], [6.57, 5.72, 8.06], [8.04, 10.87, 5.74], [9.47, 4.19, 9.12], [6.69, 4.39, 3.78], [4.5, 3.36, 6.56], [7.48, 3.22, 5.82], [8.12, 6.27, 10.31], [7.27, 7.09, 2.83], [8.69, 8.18, 1.01], [9.28, 6.41, 7.79], [10.76, 10.25, 0.28], [3.98, 1.46, 3.91], [0.98, 2.7, 7.82], [1.94, 8.66, 8.35], [4.73, 9.34, 1.48], [10.32, 10.29, 8.59], [7.45, 0.18, 8.5], [6.44, 1.79, 3.15], [1.52, 1.32, 2.85], [10.53, 1.63, 10.17], [9.9, 4.23, 6.24], [9.89, 6.22, 4.18], [4.07, 4.04, 4.07], [2.05, 0.07, 9.87], [1.75, 2.43, 5.31], [6.7, 8.16, 5.27], [6.73, 4.57, 0.86], [4.74, 8.5, 9.64], [9.69, 2.6, 4.22], [8.95, 1.49, 1.53], [6.18, 7.07, 0.55], [9.77, 8.66, 5.94], [4.25, 6.8, 5.16], [6.64, 1.83, 0.2], [3.42, 5.63, 7.71], [1.72, 9.4, 4.17]], "Zr": [[10.64, 8.39, 1.18], [5.02, 0.12, 2.66], [7.46, 2.87, 1.79], [4.76, 5.32, 0.97], [9.84, 10.66, 6.72], [8.16, 7.59, 6.59], [10.04, 6.25, 9.65], [10.9, 2.43, 5.88], [11.03, 7.8, 4.37], [0.1, 3.32, 9.47], [3.71, 10.09, 10.88], [4.97, 4.4, 8.23], [6.0, 6.35, 4.26]]}}, "density": {"method": "The volume that VASP's r²SCAN+rVV10 gave after the learned potential's quench.", "known_error": "It was 4% from the measured density (root mean square) in 45 oxide glasses and dense films.", "g_per_cm3": 6.99}, "thermal_conductivity": {"method": "Calculated by the harmonic theory of Allen and Feldman, in r²SCAN+rVV10 without spin, by our plane-wave PAW DFT code. That relaxed the cell's atoms again at its volume, to 0.003 eV/Å, and found its force constants by perturbation theory, at 500 eV and Γ. They were interpolated to 4×4×4 wavevectors, with the long-ranged forces of the Born charges. A mode's diffusivity sums its couplings to the others by the heat flux, and we gave that sum's delta function a Gaussian's standard deviation of 1.1 meV, which is four spacings of the lower half of the modes. The modes have Bose–Einstein statistics, and the structure is frozen at every temperature. Anharmonicity, the long free paths of sound waves, any electrons' heat and a film's interfaces are left out.", "known_error": "It usually reads low, and it failed its check on films. For about 55 bulk oxide glasses at room temperature, it gave a median 0.8 of the measured value, and 0.65 to 1.1 for eight in ten. About a quarter of those were measured as diffusivities, which we multiplied by our own heat capacities. For 19 oxide and nitride films the median was 0.8 too, but that range was 0.5 to 1.6, and it predicted the changes between one laboratory's films no better than assuming none. In–Zn and In–Ga–Zn oxides read 0.45 to 0.75, and no oxide of Hf or Zr could be checked. Other temperatures are nearly unchecked, and the cold values can be much lower still, as Si₃N₄'s was at 100 K.", "cautions": ["Some of these results are doubtful; see the notes after them."], "at_300_k_w_per_m_k": 0.793, "along_x_y_and_z_at_300_k_w_per_m_k": [0.723, 0.852, 0.804], "by_temperature_w_per_m_k": {"100 K": 0.42, "150 K": 0.565, "200 K": 0.669, "250 K": 0.742, "300 K": 0.793, "400 K": 0.856, "500 K": 0.89, "600 K": 0.911}, "notes_on_the_results": {"cautions": ["In this cell, some interpolated modes away from Γ are imaginary, and are left out."]}}, "dielectric_response": {"method": "Perturbation theory in r²SCAN+rVV10 by our DFT code, on a shifted 2×2×2 mesh, with the ions' part from the harmonic modes at Γ. One soft mode can dominate that part in a cell.", "known_error": "These weren't themselves checked against measurements. In 356 oxide cells both constants were a median 2% above those of a method in VASP, whose static constant erred by about 25% against measured oxides. That one was 1.6 to 1.8 times too high for five of nine films with much La or Zr, and only 0.4 to 0.6 of the four highest measured constants, those of Nb₂O₅, SrTa₂O₆, LaLuO₃ and a bismuth borate.", "electronic_dielectric_constant": 4.47, "static_dielectric_constant": 23.4, "mean_born_charges_e": {"Hf": 4.92, "La": 4.32, "N": -3.11, "O": -2.58, "Zr": 4.91}}, "notes_on_the_results": {"remarks": ["1 of the 6 melts showed Bragg peaks at first, and ended amorphous only when cooled again, faster."]}, "run_times": ["r²SCAN+rVV10 relaxation, perturbation theory with a field and Allen–Feldman sums in our DFT code (99 atoms): 848 s on 16 vCPUs (AMD EPYC)."]}